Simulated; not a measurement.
{"formula": "Ba3NiO4", "space_group": "R-3", "property": "magnetic ground state among collinear orders", "method": {"name": "r²SCAN+U (U = 2.4 eV on Ni)", "program": "dft", "known_error": "On oxides and halides with a U in our tests, it told rightly whether a magnet has a net moment or is an antiferromagnet in 158 of 184, missed measured ordered moments by 0.3 μB on average, and gave an order to 10 of 11 that really have none. Its competing phases and elements may have used one too. Put on one zero, their energies agreed within 0.13 meV per atom in nine of ten, but about one magnetic run in fifty ended in another state."}, "notes": ["The moments are spins alone, and a site's is that within a sphere whose radius is about 0.4 of its atom's shortest bond.", "A label such as O3 counts that element's sites, in the structure's order.", "In our tests on oxides of divalent Mn or Ni, the gap in r²SCAN with a U was mostly too narrow, by up to 1.8 eV."], "caution": "Some of these results are doubtful; see the notes after them.", "structure": {"cell": {"a": 7.86, "c": 16.626}, "sites": [["Ba", "18f", 0.0028, 0.4162, 0.2515], ["Ni", "6c", 0, 0, 0.2416], ["O", "3a", 0, 0, 0], ["O", "3b", 0, 0, 0.5], ["O", "18f", 0.0011, 0.7665, 0.2512]], "relaxed_in": "r²SCAN+U (U = 2.4 eV on Ni)", "starting_structure": "a calculated one from the Materials Project"}, "values": {"magnetic_order": "antiferromagnetic", "kind_of_order_is_decided_in_this_method": true, "net_moment_μB_per_formula_unit": 0.0, "site_moments_μB": {"Ni": [1.47, -1.47], "O3": [0.12, -0.12]}, "list_of_orders_from_another_structure_or_filling": [{"order": "spins opposed in half of the Ni–Ni pairs at 5.32 Å and all at 7.16 Å", "energy_meV_per_magnetic_atom": -1.0}, {"order": "the ground state's order (spins opposed in all of the Ni–Ni pairs at 5.32 Å and none at 7.16 Å)", "energy_meV_per_magnetic_atom": -0.3}, {"order": "spins opposed in half of the Ni–Ni pairs at 5.32 Å and 1/3 at 7.16 Å", "energy_meV_per_magnetic_atom": -0.1}, {"order": "parallel spins", "energy_meV_per_magnetic_atom": 0}]}, "ground_state": {"method": "r²SCAN+U", "program": "dft", "energy_above_hull_meV_per_atom": 30}, "notes_on_the_results": {"notes": ["By their coarse meshes of k-points, the list's energies can be several meV off.", "The runs in the list of orders had another structure, spin state or filling of the orbitals than the ground state, so their energies don't measure the coupling of its spins.", "The crystal's relaxation began in space group R-3c with 16 atoms in the primitive cell, and didn't keep that symmetry.", "An estimate puts this formula's other structure higher. It rests on a stored DFT result in the DFT code's r²SCAN+U.", "Spins are opposed in all of the Ni–Ni pairs at 5.18 Å and in all at 5.47 Å. The spins form alternating (101) layers, 3.0 to 3.3 Å apart.", "No state is clearly lower than this one, of those found from seven collinear starts. The list's distances and energies, per Ni, are from rougher runs with fewer k-points, on the structure to which parallel spins first relaxed. With the two compared states relaxed and with the full k-points, this state lies 0.9 meV per Ni below parallel spins. The list leaves out further states, from +0.5 up.", "Parallel spins gain 56 meV per Ni by a distortion that changes the crystal's symmetry, to which an opposed order led, and the comparison allows for that."]}}